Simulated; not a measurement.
{"formula": "Nb3Se5", "space_group": "P1", "property": "core-level shift in X-ray photoemission", "of": {"line": "Nb 3d", "reference": "niobium, in space group 229"}, "method": {"name": "r²SCAN without spin–orbit coupling, with a core electron lifted to the Fermi level on one atom in a supercell of 64 atoms, and the valence electrons relaxed (ΔSCF). Our own script subtracts the reference crystal's result", "program": "VASP 6.6.1", "known_error": "In our tests on 43 lines of metals it missed the measured shifts by 0.3 eV on average, and Pd's and Pt's in intermetallics were about 0.6 too high."}, "notes": ["The sites of Nb are numbered as the structure lists them, and a value without a site is the mean over its atoms.", "A positive shift is a higher binding energy than the reference's. The initial-state part is from the level's depth in the ground state, and the screening part is positive where the hole is screened less well than in the reference. Satellites, vibrations and surfaces are left out.", "The level's depth is from the crystal's own cell, and the screening part from two runs of the supercell with the same settings, with the hole and without. There the hole's atom is a species of its own, and the others may have softer PAW files.", "The reference was calculated at its measured structure."], "caution": "The crystal's structure or ground state is in some doubt; see the notes after the results.", "structure": {"cell": {"a": 6.088, "b": 7.472, "c": 8.282, "alpha": 108.23, "beta": 97.22, "gamma": 105.58}, "sites": [["Nb", "1a", 0, 0, 0], ["Nb", "1a", 0.0736, 0.3115, 0.7826], ["Nb", "1a", 0.1961, 0.3892, 0.4043], ["Nb", "1a", 0.4046, 0.7865, 0.7995], ["Nb", "1a", 0.599, 0.1906, 0.1942], ["Nb", "1a", 0.8044, 0.5838, 0.599], ["Se", "1a", 0.0353, 0.6493, 0.9169], ["Se", "1a", 0.1039, 0.9454, 0.6899], ["Se", "1a", 0.2319, 0.0352, 0.2992], ["Se", "1a", 0.305, 0.3578, 0.0982], ["Se", "1a", 0.4541, 0.4303, 0.7055], ["Se", "1a", 0.5017, 0.7433, 0.4962], ["Se", "1a", 0.6355, 0.837, 0.1025], ["Se", "1a", 0.6975, 0.151, 0.8899], ["Se", "1a", 0.8151, 0.2132, 0.4882], ["Se", "1a", 0.9037, 0.5491, 0.2973]], "relaxed_in": "r²SCAN", "starting_structure": "a guess, made by putting other elements into another crystal's structure, and relaxing or resizing it with learned potentials"}, "values": {"binding_energy_from_the_fermi_level_eV": 203.96, "binding_energy_shift_eV": 1.66, "initial_state_part_eV": 1.72, "screening_part_eV": -0.06, "binding_energy_from_the_fermi_level_by_site_eV": {"Nb1": 203.96, "Nb2": 204.34, "Nb3": 203.8, "Nb4": 203.87, "Nb5": 203.87, "Nb6": 203.91}, "binding_energy_shift_by_site_eV": {"Nb1": 1.66, "Nb2": 2.04, "Nb3": 1.5, "Nb4": 1.57, "Nb5": 1.57, "Nb6": 1.61}, "initial_state_part_by_site_eV": {"Nb1": 1.62, "Nb2": 2.46, "Nb3": 1.52, "Nb4": 1.57, "Nb5": 1.56, "Nb6": 1.61}, "screening_part_by_site_eV": {"Nb1": 0.04, "Nb2": -0.42, "Nb3": -0.02, "Nb4": 0.0, "Nb5": 0.01, "Nb6": 0.0}, "counted_from": "the Fermi level", "reference_counted_from": "the Fermi level"}, "ground_state": {"method": "r²SCAN", "program": "our DFT code", "energy_above_hull_meV_per_atom": 20, "magnetic_order": "none"}, "notes_on_the_results": {"notes": ["The remaining notes are on the crystal's structure and ground state.", "The ground state's bands, in r²SCAN, touch or overlap only slightly, and that functional can close a real gap."]}, "run_times": {"this_property": ["VASP, r²SCAN ground state with its core levels, 2 runs: 19 s (1 atom, 23×23×23 k-mesh) and 9.4 min (16 atoms, 288 k-points) on 16 vCPUs.", "VASP, r²SCAN ΔSCF core-level binding energy from a ground state and a core-hole run, 7 runs: from 7.2 min (27 atoms, 4×4×4 k-mesh) to 2.5 h (64 atoms, 3×3×3 k-mesh) on 16 vCPUs, summing to 6.7 h.", "Together these used 110 vCPU-hours.", "Its runs, timed or not, include those on its reference."]}}